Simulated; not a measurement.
{"formula": "ScPtGaGe", "space_group": "Amm2", "property": "electric field gradients and quadrupole couplings", "method": {"name": "r²SCAN", "program": "dft", "known_error": "These runs use's own PAW data, which differ from the ground state's."}, "notes": ["The gradients are for atoms at rest. Vzz is the tensor's principal value of largest size. A coupling is the size of eQVzz/h, for the isotope's tabulated quadrupole moment Q (Stone, IAEA, INDC(NDS)-0833, 2021). A site's number counts its element's sites in the structure's order.", "Spin–orbit coupling is left out, which can move the gradients at and beside Pt. In our tests it moved some heavy elements' by next to nothing, and Bi's in Bi₂Se₃ by over half."], "caution": "Some of these results are doubtful; see the notes after them.", "structure": {"cell": {"a": 6.518, "b": 4.217, "c": 9.851}, "sites": [["Sc", "2a", 0, 0, 0], ["Sc", "2b", 0.5, 0, 0.1647], ["Pt", "2a", 0, 0, 0.2837], ["Pt", "2b", 0.5, 0, 0.8772], ["Ga", "4c", 0.2015, 0, 0.7092], ["Ge", "4c", 0.2927, 0, 0.4581]], "relaxed_in": "r²SCAN", "starting_structure": "a calculated one from the Open Quantum Materials Database"}, "values": {"sites": {"Sc1": {"Vzz_1e21_V_per_m2": -2.32, "asymmetry": 0.85, "isotope": "45Sc", "quadrupole_coupling_size_MHz": 12.3, "highest_NQR_line_MHz": 2.44}, "Sc2": {"Vzz_1e21_V_per_m2": 1.93, "asymmetry": 0.47, "isotope": "45Sc", "quadrupole_coupling_size_MHz": 10.3, "highest_NQR_line_MHz": 2.15}, "Pt1": {"Vzz_1e21_V_per_m2": -12.9, "asymmetry": 0.99}, "Pt2": {"Vzz_1e21_V_per_m2": 11.1, "asymmetry": 0.89, "Vzz_axis": "along a"}, "Ga": {"Vzz_1e21_V_per_m2": 4.8, "asymmetry": 0.27, "isotope": "69Ga", "quadrupole_coupling_size_MHz": 19.8, "highest_NQR_line_MHz": 10.0}, "Ge": {"Vzz_1e21_V_per_m2": -3.84, "asymmetry": 0.63, "isotope": "73Ge", "quadrupole_coupling_size_MHz": 18.2, "highest_NQR_line_MHz": 2.93}}}, "ground_state": {"method": "r²SCAN", "program": "dft", "energy_above_hull_meV_per_atom": 70, "magnetic_order": "none"}, "notes_on_the_results": {"notes": ["By Löwdin's projections in the DFT code, Pt1's d orbitals hold 8.96 electrons, and dxy + dx²−y² − (dxz + dyz)/2 − dz² is −0.06, with z along the axis of Vzz; Pt2's d orbitals hold 8.96 electrons, and dxy + dx²−y² − (dxz + dyz)/2 − dz² is +0.04, with z along the axis of Vzz. These counts move charge from anions to cations, so they compare only between sites with like neighbours, and to about 0.03 electron. A positive imbalance makes Vzz more positive, but uneven p orbitals, which aren't counted, often outweigh it.", "The gradient at Pt1 and Pt2 is what is left of large parts that cancel.", "At Sc1, Sc2, Ga and Ge, a coarser mesh of k-points may change the gradient by up to a quarter, or by 0.04 × 10²¹ V/m² where it is small.", "We haven't compared a gradient at Pt1 and Pt2 with measurement, so the known error doesn't cover it.", "Where the asymmetry is near 1, Vzz's sign and axis say little."]}, "run_times": {"this_property": ["r²SCAN single point with electric field gradients (8 atoms, 3,000 k-points): 2.8 min on 4 vCPUs (Intel Xeon).", "r²SCAN single point with electric field gradients on a coarser k-mesh as a check (8 atoms, 1,350 k-points): 94 s on 4 vCPUs (Intel Xeon).", "r²SCAN single point (8 atoms, 648 k-points): 1.7 min on 4 vCPUs (Intel Xeon).", "Together these used 24 vCPU-minutes."]}}